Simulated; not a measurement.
{"formula": "C18H10F2N2O4", "space_group": "P2_1/c", "property": "electric field gradients and quadrupole couplings", "method": {"name": "r²SCAN+rVV10", "program": "dft", "known_error": "In our tests on 74 crystals, 83 quadrupole couplings of various elements lay typically 10% from the measured ones, and within 25% four times in five, though small ones can be far off."}, "notes": ["The gradients are for atoms at rest. Vzz is the tensor's principal value of largest size. A coupling is the size of eQVzz/h, for the isotope's tabulated quadrupole moment Q (Stone, IAEA, INDC(NDS)-0833, 2021). A site's number counts its element's sites in the structure's order.", "Our tests had no ²H, and no ¹⁴N in a molecule. Where water or a CH₃, NH₃ or NH₄ group turns, a measured coupling is an average, and can be far smaller."], "caution": "Some of these results are doubtful; see the notes after them.", "values": {"sites": {"C1": {"Vzz_1e21_V_per_m2": 2.57, "asymmetry": 0.81}, "C2": {"Vzz_1e21_V_per_m2": 2.7, "asymmetry": 0.45}, "C3": {"Vzz_1e21_V_per_m2": 3.59, "asymmetry": 0.13}, "C4": {"Vzz_1e21_V_per_m2": 2.53, "asymmetry": 0.85}, "C5": {"Vzz_1e21_V_per_m2": 3.58, "asymmetry": 0.17}, "C6": {"Vzz_1e21_V_per_m2": 2.88, "asymmetry": 0.44}, "C7": {"Vzz_1e21_V_per_m2": 3.64, "asymmetry": 0.21}, "C8": {"Vzz_1e21_V_per_m2": -3.02, "asymmetry": 0.45}, "C9": {"Vzz_1e21_V_per_m2": 4.63, "asymmetry": 0.23}, "H1": {"Vzz_1e21_V_per_m2": 2.83, "asymmetry": 0.07, "isotope": "2H", "quadrupole_coupling_size_MHz": 0.196, "highest_NQR_line_MHz": 0.15}, "H2": {"Vzz_1e21_V_per_m2": 2.85, "asymmetry": 0.04, "isotope": "2H", "quadrupole_coupling_size_MHz": 0.197, "highest_NQR_line_MHz": 0.15}, "H3": {"Vzz_1e21_V_per_m2": 1.93, "asymmetry": 0.07, "isotope": "2H", "quadrupole_coupling_size_MHz": 0.133, "highest_NQR_line_MHz": 0.102}, "H4": {"Vzz_1e21_V_per_m2": 2.89, "asymmetry": 0.04, "isotope": "2H", "quadrupole_coupling_size_MHz": 0.199, "highest_NQR_line_MHz": 0.152}, "H5": {"Vzz_1e21_V_per_m2": 2.85, "asymmetry": 0.07, "isotope": "2H", "quadrupole_coupling_size_MHz": 0.197, "highest_NQR_line_MHz": 0.152}, "O1": {"Vzz_1e21_V_per_m2": -17.5, "asymmetry": 0.15, "isotope": "17O", "quadrupole_coupling_size_MHz": 10.8, "highest_NQR_line_MHz": 3.23}, "O2": {"Vzz_1e21_V_per_m2": 13.6, "asymmetry": 0.03, "isotope": "17O", "quadrupole_coupling_size_MHz": 8.45, "highest_NQR_line_MHz": 2.53}, "N": {"Vzz_1e21_V_per_m2": -8.04, "asymmetry": 0.29, "Vzz_axis": "at 59° to its shortest bond (to C)", "isotope": "14N", "quadrupole_coupling_size_MHz": 3.97, "highest_NQR_line_MHz": 3.26}, "F": {"Vzz_1e21_V_per_m2": 28.5, "asymmetry": 0.14}}}, "structure": {"cell": {"a": 12.124, "b": 3.653, "c": 17.66, "beta": 117.52}, "sites": [["C", "4e", 0.0089, 0.164, 0.434], ["C", "4e", 0.0118, 0.1647, 0.8629], ["C", "4e", 0.0951, 0.6359, 0.7124], ["C", "4e", 0.1081, 0.5322, 0.0739], ["C", "4e", 0.2097, 0.7305, 0.2204], ["C", "4e", 0.217, 0.5709, 0.153], ["C", "4e", 0.3856, 0.1967, 0.9487], ["C", "4e", 0.4134, 0.0326, 0.0341], ["C", "4e", 0.477, 0.1456, 0.9194], ["H", "4e", 0.1002, 0.063, 0.8702], ["H", "4e", 0.094, 0.5069, 0.7672], ["H", "4e", 0.2502, 0.201, 0.0253], ["H", "4e", 0.2921, 0.7379, 0.781], ["H", "4e", 0.3045, 0.029, 0.6585], ["O", "4e", 0.2886, 0.1307, 0.4092], ["O", "4e", 0.3318, 0.062, 0.0622], ["N", "4e", 0.114, 0.1279, 0.5074], ["F", "4e", 0.4526, 0.2088, 0.3435]], "relaxed_in": "r²SCAN+rVV10", "starting_structure": "a measured one from the Crystallography Open Database"}, "ground_state": {"method": "r²SCAN+rVV10", "program": "dft", "energy_above_hull_meV_per_atom": 324, "magnetic_order": "none"}, "notes_on_the_results": {"notes": ["By Löwdin's projections, N's p orbital along the axis of Vzz holds 1.54 electrons, and the two across it 1.16 each on average. These counts move charge from anions to cations, so they compare only between sites with like neighbours, and to about 0.03 electron. In our tests such counts followed large changes of a gradient, but not always those of about 10%.", "Where the asymmetry is near 1, Vzz's sign and axis say little.", "The remaining notes are on the crystal's structure and ground state.", "Its volume ends 7% smaller than in the measured structure from which it began. The calculation leaves out thermal and zero-point expansion.", "In our tests on crystals of molecules, so narrow a gap in r²SCAN+rVV10 was typically 25 to 40% narrower than HSE06's, which may itself be too narrow."]}, "run_times": {"this_property": ["r²SCAN+rVV10 single point with electric field gradients (72 atoms, 60 k-points): 40 s on 16 vCPUs (Intel Xeon).", "r²SCAN+rVV10 single point (72 atoms, 60 k-points): 57 s on 16 vCPUs (Intel Xeon).", "Together these used 26 vCPU-minutes."]}}